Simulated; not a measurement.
{"formula": "Ti2RhAu", "space_group": "P4/mmm", "property": "Mössbauer parameters", "of": {"nucleus": "197Au"}, "method": {"name": "r²SCAN", "program": "dft", "known_error": "Those of linear gold(I) were 11 to 38% too small, and those of square-planar gold(III) up to 1.9 mm/s off, most of all where the measured one is near zero. These runs use the DFT code's usual PAW data, as the ground state did."}, "notes": ["The hyperfine field rests on the calculated magnetic order, leaves out its orbital and dipolar parts, which can be as large, and isn't given as a value. It has hardly been tested at this nucleus, and may be several times off.", "Spin–orbit coupling is left out, which can move the gradients at and beside Au. In our tests it moved some heavy elements' by next to nothing, and Bi's in Bi₂Se₃ by over half.", "The gradients are those of the magnetic state, whose order, uneven filling of the orbitals or slight distortion can give a site a gradient or an asymmetry that the structure's symmetry forbids.", "The line was fitted to shifts from −1.47 to +2.45 mm/s, so one outside that range may be further off.", "The remaining notes are on the crystal's structure and ground state.", "r²SCAN can give a metal moments that are too large, or that the real one lacks, and can choose the wrong order."], "structure": {"cell": {"a": 2.934, "c": 7.358}, "sites": [["Ti", "2g", 0, 0, 0.2313], ["Rh", "1c", 0.5, 0.5, 0], ["Au", "1d", 0.5, 0.5, 0.5]], "relaxed_in": "r²SCAN", "starting_structure": "a calculated one from the Alexandria database"}, "values": {"sites": {"Au": {"isomer_shift_mm_per_s": null, "quadrupole_splitting_mm_per_s": -0.27, "Vzz_1e21_V_per_m2": -2.55, "asymmetry": 0, "Vzz_axis": "along c", "contact_hyperfine_field_T": null}}}, "ground_state": {"method": "r²SCAN", "program": "dft", "energy_above_hull_meV_per_atom": 48, "magnetic_order": "antiferromagnetic"}, "notes_on_the_results": {"notes": ["The parameters are for atoms at rest. Velocities are for the γ ray of 77.3 keV. The splitting has the sign of eQVzz, for the ground level's tabulated quadrupole moment Q of +547 mb (Stone, IAEA, INDC(NDS)-0833, 2021).", "At Au the isomer shift comes out as +4.56 mm/s.", "At Au, a coarser mesh of k-points changes the quadrupole splitting by 0.02 mm/s.", "At Au the calculation gives a contact hyperfine field of size 50.0 T.", "By Löwdin's projections in the DFT code, Au's d orbitals hold 9.59 electrons, and dxy + dx²−y² − (dxz + dyz)/2 − dz² is +0.04, with z along the axis of Vzz. These counts move charge from anions to cations, so they compare only between sites with like neighbours, and to about 0.03 electron. A positive imbalance makes Vzz more positive, but uneven p orbitals, which aren't counted, often outweigh it.", "The isomer shift is against a source in Pt, from the density at the nucleus by a straight line that is fitted to the measured shifts of 12 sites. It misses those by nearly a fifth of their range, so the shift isn't given as a value."]}, "run_times": {"this_property": ["r²SCAN single point with electric field gradients (8 atoms, 3,136 k-points, spin-polarised): 1.9 min on 16 vCPUs (Intel Xeon).", "r²SCAN single point with electric field gradients on a coarser k-mesh as a check (8 atoms, 1,350 k-points, spin-polarised): 2.0 min on 4 vCPUs (Intel Xeon).", "r²SCAN single point (8 atoms, 1,734 k-points, spin-polarised): 31 s on 16 vCPUs (AMD EPYC).", "Together these used 46 vCPU-minutes."]}}